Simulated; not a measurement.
{"formula": "Li6MoN4", "space_group": "P4_2/nmc", "property": "lattice thermal conductivity", "of": {"temperature_K": 300}, "method": {"name": "the phonons' Boltzmann equation with three-phonon, four-phonon and isotope scattering, and wave-like tunnelling between branches, on forces from r²SCAN", "program": "The DFT code, phono3py 4.13 and FourPhonon 1.3, with our own scripts for the force constants", "known_error": "In our test of r²SCAN near 300 K on 44 crystals that are bonded in three dimensions, it lay typically 13% above single crystals' measured values and 50% above polycrystals', and one in ten was off by a factor of 2."}, "notes": ["The crystal is taken as perfectly ordered, and any mixing of its elements on one kind of site, as in a solid solution, would usually lower the conductivity, and greatly if their masses differ widely.", "The conductivity is a mean over directions, for the perfect lattice as it is at 0 K, whether or not that survives to this temperature.", "The force constants were fitted to the forces in 62 randomly displaced supercells, with Born charges found by perturbation theory with r²SCAN.", "The strongest bonds set the cubic forces' share, which says little of a loosely held atom.", "The carriers' medians are weighted by the heat that each mode carries, and that of the free path needn't be the product of the other two. These medians follow whichever modes still carry the heat, so more scattering can raise them.", "Branches are counted from the lowest at each wavevector.", "The phonons' mesh has 441 wavevectors, and a listed mode's share of the heat is that of all its equivalent wavevectors together. The modes nearest Γ also stand for the longer waves that the mesh misses, so their shares, and those of the lowest frequencies, depend on the mesh.", "Tunnelling between branches is in the conductivity, and is left out of the shares of the heat and of the medians.", "An element's sites are numbered in the order in which the structure lists them.", "Wavevectors q are in the reciprocal axes of the conventional cell.", "The remaining notes are on the crystal's structure and ground state.", "The gap in r²SCAN is typically 20 to 30% too narrow, by our tests."], "values": {"conductivity_W_per_m_K": 9.9, "conductivity_by_axis_W_per_m_K": {"a": 10, "b": 10, "c": 9.7}, "isotopically_pure_conductivity_W_per_m_K": 10, "conductivity_in_100_nm_grains_W_per_m_K": 6.3, "conductivity_by_axis_within_one_100_nm_grain_W_per_m_K": {"a": 6.2, "b": 6.2, "c": 6.6}, "frequency_below_which_heat_is_carried_in_100_nm_grains_cm-1": {"50%": 118, "90%": 355}, "percent_of_heat_by_the_lowest_three_branches_in_100_nm_grains": 68, "lattice_thermal_diffusivity_mm2_per_s": 3.4, "isochoric_heat_capacity_MJ_per_m3_K": 2.94, "heat_carriers": {"median_free_path_nm": 42, "median_speed_km_per_s": 4.7, "median_lifetime_ps": 8.6, "percent_of_heat_capacity_that_carries_half_the_heat": 0.64}, "frequency_below_which_heat_is_carried_cm-1": {"50%": 83, "90%": 293}, "percent_of_heat_by_frequency_cm-1": {"0 to 50": 18, "50 to 100": 39, "100 to 150": 23, "150 to 200": 7, "200 to 250": 1, "250 to 300": 2, "300 to 350": 3, "350 to 400": 3, "over 400": 4}, "percent_of_heat_by_branch": {"1": 25, "2": 35, "3": 20, "4": 4, "5": 3, "6": 1, "7 to 66": 13}, "modes_that_carry_the_most_heat": [{"branch": 2, "at": "q = (1/7, 0, 0)", "equivalent_wavevectors": 4, "frequency_cm-1": 37, "speed_km_per_s": 5.1, "lifetime_ps": 110, "percent_of_heat": 9.6}, {"branch": 1, "at": "q = (1/7, 0, 1/9)", "equivalent_wavevectors": 8, "frequency_cm-1": 51, "speed_km_per_s": 4.7, "lifetime_ps": 37, "percent_of_heat": 4.9}, {"branch": 3, "at": "q = (1/7, 0, 0)", "equivalent_wavevectors": 4, "frequency_cm-1": 57, "speed_km_per_s": 7.8, "lifetime_ps": 19, "percent_of_heat": 3.8}, {"branch": 2, "at": "q = (1/7, 0, 1/9)", "equivalent_wavevectors": 8, "frequency_cm-1": 51, "speed_km_per_s": 4.7, "lifetime_ps": 26, "percent_of_heat": 3.4}, {"branch": 2, "at": "q = (1/7, 1/7, 1/9)", "equivalent_wavevectors": 8, "frequency_cm-1": 62, "speed_km_per_s": 4.7, "lifetime_ps": 27, "percent_of_heat": 3.1}, {"branch": 1, "at": "q = (1/7, 0, 0)", "equivalent_wavevectors": 4, "frequency_cm-1": 35, "speed_km_per_s": 4.8, "lifetime_ps": 38, "percent_of_heat": 3.0}, {"branch": 3, "at": "q = (1/7, 0, 1/9)", "equivalent_wavevectors": 8, "frequency_cm-1": 79, "speed_km_per_s": 7.2, "lifetime_ps": 8.7, "percent_of_heat": 2.7}, {"branch": 3, "at": "q = (0, 0, 1/9)", "equivalent_wavevectors": 2, "frequency_cm-1": 56, "speed_km_per_s": 7.1, "lifetime_ps": 26, "percent_of_heat": 2.4}], "heat_capacity_weighted_anharmonic_linewidth_percent_of_frequency": 1.5, "cubic_forces_at_classical_thermal_displacements_percent_of_harmonic": 16, "four_phonon_percent_of_heat_carrying_phonons_scattering": 4, "tunnelling_percent_of_conductivity": 6}, "structure": {"origin_choice": 2, "cell": {"a": 6.632, "c": 4.881}, "sites": [["Li", "4d", 0.25, 0.25, 0.17], ["Li", "8f", 0.5363, 0.4637, 0.25], ["Mo", "2a", 0.75, 0.25, 0.75], ["N", "8g", 0.25, 0.5086, 0.4486]], "relaxed_in": "r²SCAN", "starting_structure": "a calculated one from the Materials Project"}, "ground_state": {"method": "r²SCAN", "program": "dft", "energy_above_hull_meV_per_atom": 0, "magnetic_order": "none"}, "notes_on_the_results": {"notes": ["The conductivity would be 5% higher without four-phonon scattering, and unchanged in the relaxation-time approximation.", "Our own correction for the longest sound waves, which phono3py's mesh samples poorly, gives 15% of the conductivity.", "The grains' walls are taken to scatter every phonon. The conductivity in grains includes 0.60 W/(m K) of tunnelling, which was calculated again with the walls' scattering added to the modes' widths. The values by axis within one grain include tunnelling.", "Tunnelling isn't calculated again for the mean values without four-phonon scattering and with one isotope of each element, but is held at 0.60 W/(m K).", "By the fitted force constants, the lowest optical mode at Γ is 176 cm⁻¹, moving the atoms mostly perpendicular to c, with 63% of its kinetic energy on Mo and 30% on N; and the lowest mode of the waves that double the cell, at X, is 117 cm⁻¹, moving the atoms mostly along c, with 56% of its kinetic energy on Mo, 26% on N and 18% on Li (14% on Li2). A mode can be low because its atoms are heavy, so these shares needn't show which atom is held most loosely.", "A separate calculation of its harmonic spectrum, by frozen waves, found no imaginary mode at its own wavevectors."]}, "run_times": {"this_property": ["Drawing of randomly displaced supercells: 3 s on 4 vCPUs (AMD EPYC).", "r²SCAN single point, 54 runs: from 6 s (110 atoms, 4 k-points) to 15 s (110 atoms, 2×2×2 k-mesh) on 16 vCPUs (AMD EPYC), summing to 8.4 min.", "r²SCAN single point, 12 runs: from 9 s (66 atoms, 4 k-points) to 15 s (66 atoms, 6 k-points) on 4 vCPUs (AMD EPYC), summing to 2.5 min.", "r²SCAN DFPT permittivity and Born charges with their ground state (22 atoms, 48 k-points, further k-points of its own for the field's response): 10 s on 16 vCPUs (AMD EPYC).", "phono3py and FourPhonon, phonon Boltzmann transport with three-phonon scattering and randomly sampled four-phonon processes, after a fit of force constants to given forces (22 atoms, 441 three-phonon q-points): 4.9 min on 16 vCPUs (Intel Xeon).", "Together these used 3.8 vCPU-hours."]}}